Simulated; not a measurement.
{"formula": "BeSiAsP", "space_group": "I2_12_12_1", "property": "point defect", "of": {"defect": "O on P's site"}, "method": {"name": "r²SCAN supercell at one k-point, searched from several starting structures in PBEsol, corrected for its size, and set against HSE06's band edges", "program": "VASP 6.6.1, with our DFT code for the band edges and the permittivity, and pydefect 0.10.1 for the correction"}, "notes": ["Charges from +1 to −3 were calculated, in a supercell of 48 atoms whose images lie 9.8 Å apart. There, at one mean-value k-point, away from Γ, VASP relaxed 16 defect structures with PBEsol, and then, with r²SCAN, the best at each charge that the defect held. A relaxation stops, often at its first step in the second functional, once it is predicted to gain under 4 meV more in the first or 8 meV in the second, and that gain is counted. One that runs out of steps may have up to 50 meV left. The size correction (after Kumagai and Oba) uses a static permittivity of 10.1 to 10.5 by axis.", "O₂ is taken as no richer than at 1000 K and 1 bar, and all else is at 0 K.", "The remaining notes are on the crystal's structure and ground state.", "The gap in r²SCAN is typically 20 to 30% too narrow, by our tests."], "caution": "Some of these results are doubtful; see the notes after them.", "values": {"host_band_gap_eV": 1.53, "stable_charges": [1, -1], "transition_levels": [{"charges": "+1/-1", "above_valence_band_eV": 1.16, "below_conduction_band_eV": 0.36}], "formation_energy_with_fermi_level_at_valence_band_top_eV": {"+1": 2.31, "-1": 4.63, "-2": 7.04}, "formation_energy_with_fermi_level_in_mid_gap_eV": 3.07, "growth_for_these_energies": {"favours_the_defect": "most", "chemical_potentials_from_elements_at_0_K_eV": {"O": -5.11, "P": -0.41}, "in_equilibrium_with": ["the phases into which the crystal would decompose, in its place", "solid BeSiAs₂ from the Materials Project", "solid BeSiP₂ from the Materials Project", "solid SiAs (structure by analogy)", "solid BeO from the Materials Project"]}}, "structure": {"cell": {"a": 5.221, "b": 5.233, "c": 10.416}, "sites": [["Be", "4c", 0, 0.25, 0.119], ["Si", "4c", 0, 0.25, 0.6213], ["As", "4a", 0.7692, 0, 0.25], ["P", "4b", 0.25, 0.0107, 0]], "relaxed_in": "r²SCAN", "starting_structure": "a calculated one from the Open Quantum Materials Database"}, "ground_state": {"method": "r²SCAN", "program": "our DFT code", "energy_above_hull_meV_per_atom": 8, "magnetic_order": "none"}, "notes_on_the_results": {"notes": ["Aligned by the mean electrostatic potential, HSE06's valence-band top lies 0.27 eV below r²SCAN's, and its conduction-band bottom 0.09 eV above r²SCAN's, whose gap is 1.17 eV with the supercell's settings. Unless it is said below, a deep level stays put while those edges move, so its depth changes by that edge's shift.", "The level (+1/−1) takes more than one electron at once (negative U), and there the charge 0 lies 0.32 eV higher by a hydrogen-like estimate.", "At a charge of +1, it has 2 Si at 1.71 Å, where P had 2 Be at 2.19 Å and 2 Si at 2.27 Å (of which 2 Be are now 3.08 to 3.25 Å away), and lies 0.8 Å off the site. At a charge of −1, it has 2 Be at 1.64 Å and 1 Si at 1.79 Å, where P had 2 Be at 2.19 Å and 2 Si at 2.27 Å (of which 1 Si is now 2.87 Å away), and lies 0.7 Å off the site, and one Si atom has moved 0.7 Å towards the defect's site.", "These energies put the crystal 8 meV per atom above its competing phases of other formulas, which is within the functional's error, so it is taken as level with them, which narrows the chemical potentials' range or fixes them.", "With the Fermi level at the valence-band top, the formation energy is 9.70 eV at a charge of −3. By these runs that charge is never stable, and in a larger cell the defect may not keep it.", "At a charge of −2, where it isn't stable, the last carriers may be the band's own, which only so small a cell holds near the defect. Only the nearest neighbours are listed, so longer bonds may be left out.", "Another form of this crystal is 5 meV per atom lower, so this one may be unstable to a distortion that this supercell can't hold."], "on_the_method": {"known_error": "Twenty donors' levels were 0.15 eV from measured ones on average, but the seven deeper than 0.1 eV were 0.4 off and the worst 1.4; formation energies were 0.5 eV off for Schottky and Frenkel pairs, nearly all in halides, and a like calculation of neutral oxygen vacancies was 0.8 eV off."}}, "run_times": {"this_property": ["Our DFT code, r²SCAN single point (8 atoms, 72 k-points): 6 s on 4 vCPUs (AMD EPYC).", "Our DFT code, HSE06 single point with band energies, 2 runs (8 atoms, 5×5×5 k-mesh): 47 s (bands at 2 k-points) and 49 s (bands at 1 k-point) on 16 vCPUs (AMD EPYC).", "Our DFT code, r²SCAN single point with band energies (8 atoms, 128 k-points, bands at 4 k-points): 9 s on 4 vCPUs (AMD EPYC).", "Our DFT code, r²SCAN DFPT Γ-point phonons, permittivity and Born charges with their ground state (8 atoms, 144 k-points, 9×9×9 k-mesh for the density and further k-points of its own for the field's response): 36 s on 16 vCPUs (AMD EPYC).", "pydefect, finite-size charge corrections, 17 runs: 2 s each on 4 vCPUs (AMD EPYC), summing to 34 s.", "Its runs, timed or not, include those on the perfect crystal, and any on an element, but not those behind its hull of competing phases."]}}